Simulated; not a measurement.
{"formula": "CeGeI6", "space_group": "C2/m", "property": "orbital make-up of the electronic states", "method": {"name": "r²SCAN+rVV10, with Löwdin's projections of the states", "program": "our DFT code", "known_error": "In our tests on 61 crystals, our DFT code and VASP agreed within 0.05 eV on a centre and 1 point on a share nine times in ten, but another choice of orbitals often changes a share by 10 to 60% of itself, and typically moves a centre by 0.1 eV, or by 0.3 for an early metal's d and 0.7 for a metal's p."}, "notes": ["Our DFT code projects the states on free atoms' orbitals, made orthogonal by Löwdin's method, and our own script averages over energy, so counts and shares are approximate.", "A shell's centre is the mean energy of the middle 80% of its filled states, over all its element's atoms, and its marks are the means around their 10% and 90% points. Its count includes its share of the bonds, so a formally empty shell has one too.", "Energies are from the valence-band top, and states are counted down to −12 eV, or −17 for Ce 5d, Ge 4s, Ge 4p and I 5p. A shell may have gaps between its marks, so its centre is a mean and needn't be a level. Weight in a distant band can pull a mark far out, and the centre too.", "The shares of the highest filled and the lowest empty state are means over any states that are degenerate with them. Those within 0.3 eV can differ, since a flatter band nearby can outweigh that state.", "The rest of the states lies in shells that aren't named, such as most elements' outer s, or in no orbital, as between the atoms. Most metals' empty p shells aren't projected on, so their neighbours' counts and shares take in part of that weight.", "The d shell of Ce is wide enough to take in part of the neighbours' states, so its weight in the filled states can be too high.", "These states are calculated without spin–orbit coupling, which would split Ce 4f and I 5p.", "The remaining notes are on the crystal's structure and ground state.", "r²SCAN leaves the 4f electron of trivalent Ce at the Fermi level, which can make an insulator a metal. A partly filled 4f shell has several states in r²SCAN, and a calculation can end in one that is up to 0.1 eV per atom above the lowest."], "caution": "The crystal's structure or ground state is in some doubt; see the notes after the results.", "structure": {"cell": {"a": 7.377, "b": 12.601, "c": 7.376, "beta": 108.15}, "sites": [["Ce", "2a", 0, 0, 0], ["Ge", "2d", 0, 0.5, 0.5], ["I", "4i", 0.2509, 0, 0.7494], ["I", "8j", 0.2451, 0.3353, 0.7453]], "relaxed_in": "r²SCAN+rVV10", "starting_structure": "a calculated one from the Alexandria database"}, "values": {"filled_shells": {"Ce 5d": {"electrons_per_atom": 2.1, "centre_eV": null, "lower_mark_eV": null, "upper_mark_eV": -0.9}, "Ce 4f": {"electrons_per_atom": 1.1, "centre_eV": -0.87, "lower_mark_eV": -1.7, "upper_mark_eV": -0.3}, "Ge 4s": {"electrons_per_atom": 1.9, "centre_eV": -6.45, "lower_mark_eV": -9.8, "upper_mark_eV": -0.4}, "Ge 4p": {"electrons_per_atom": 1.9, "centre_eV": null, "lower_mark_eV": null, "upper_mark_eV": -2.1}, "I 5p": {"electrons_per_atom": 5.1, "centre_eV": -1.59, "lower_mark_eV": -3.1, "upper_mark_eV": -0.5}}, "shares_within_0.3_eV_of_the_valence_band_top_percent": {"I 5p": 73, "Ge 4s": 12, "Ce 4f": 11, "Ce 5d": 3, "the rest": 1}, "shares_within_0.3_eV_of_the_conduction_band_bottom_percent": {"Ce 4f": 94, "I 5p": 5}, "shares_of_the_highest_filled_state_percent": {"I 5p": 59, "Ce 4f": 23, "Ge 4s": 17, "the rest": 1}, "shares_of_the_lowest_empty_state_percent": {"Ce 4f": 100}}, "ground_state": {"method": "r²SCAN+rVV10", "program": "our DFT code", "energy_above_hull_meV_per_atom": 106, "magnetic_order": "none"}, "notes_on_the_results": {"notes": ["Part of Ce 5d lies far down, among the s bands, which pull its lower mark down to −10.8 eV, and can pull its centre too, which comes out at −2.90 eV, so neither is given as a value.", "Part of Ge 4p lies far down, among the s bands, which pull its lower mark down to −11.4 eV, and can pull its centre too, which comes out at −3.84 eV, so neither is given as a value.", "The remaining notes are on the crystal's structure and ground state.", "At its size, the gap in r²SCAN+rVV10 is typically 20 to 40% too narrow, by our tests, and can be under half the real one.", "Its Ce comes out tetravalent, with no moment, which is doubtful in a compound without N, O, F or Cl: in our tests Ce was trivalent in all 30 such compounds that had a gap and a measured structure, though most of their formulas ask for that. So the real crystal, if it exists, may have moments on Ce, and then a narrower gap or none, whatever the method's usual error."]}, "run_times": {"this_property": ["Our DFT code, r²SCAN+rVV10 single point with density of states (8 atoms, 100 k-points, 648-point k-mesh for the density of states): 69 s on 16 vCPUs (Intel Xeon)."]}}